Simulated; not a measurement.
{"formula": "Co2NiRh", "space_group": "Pmma", "property": "Bader charges", "method": {"name": "r²SCAN, with Bader's analysis of the density", "program": "our DFT code", "known_error": "In our tests on over 100 crystals, our DFT code's and VASP's mean charges of an element differed by 0.01 e in the median, and by about 0.3 e at most, in perchlorates, where our DFT code's match a calculation with all the electrons."}, "notes": ["A Bader charge is not an oxidation state: in a salt it's usually smaller, and in an alloy it also counts how the atoms share the space.", "Our own script averages the atoms' charges, and gives any maximum of the density on a bond between two like atoms of a non-metal or metalloid to those atoms.", "Electrons between the atoms, as in an electride, count as an atom's unless the density has a maximum there.", "The remaining notes are on the crystal's structure and ground state.", "r²SCAN puts the magnetic metals Cr, Fe and Co too low in energy beside many of their compounds, so one that has been made can seem unstable, most of all where that element is among its competing phases.", "r²SCAN can give a metal moments that are too large, or that the real one lacks, and can choose the wrong order."], "caution": "The crystal's structure or ground state is in some doubt; see the notes after the results.", "structure": {"cell": {"a": 3.623, "b": 3.598, "c": 7.15}, "sites": [["Co", "2e", 0.25, 0, 0.1183], ["Co", "2f", 0.25, 0.5, 0.8827], ["Ni", "2e", 0.25, 0, 0.6311], ["Rh", "2f", 0.25, 0.5, 0.3645]], "relaxed_in": "r²SCAN", "starting_structure": "a calculated one from the Alexandria database"}, "values": {"mean_charges_e": {"Co": 0.13, "Ni": 0.08, "Rh": -0.34}, "mean_basin_volumes_Å3": {"Co": 10.7, "Ni": 10.6, "Rh": 14.6}}, "ground_state": {"method": "r²SCAN", "program": "our DFT code", "energy_above_hull_meV_per_atom": 41, "magnetic_order": "ferromagnetic"}, "notes_on_the_results": {"notes": ["The remaining notes are on the crystal's structure and ground state.", "The ground state leaves out spin–orbit coupling, which is strong on Rh, and can change or remove the moments, and with them the order and any gap."]}, "run_times": {"this_property": ["Our DFT code, r²SCAN single point with Bader charges (8 atoms, 900 k-points, spin-polarised): 69 s on 16 vCPUs (Intel Xeon)."]}}